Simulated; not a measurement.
{"formula": "Fe", "space_group": "P6/mmm", "property": "plasma frequency and Fermi velocity", "method": {"name": "r²SCAN", "program": "The DFT code and BoltzTraP2 26.3.1", "known_error": "In our tests on 28 metals, its plasma frequencies missed the measured ones by 13% in the median and were mostly too high, most of all in the magnets Fe and FeSn, at 1.7 and 2.6 times the measured."}, "notes": ["BoltzTraP2 interpolated the bands from 420 irreducible k-points. The sums over the Fermi surface are at 300 K, without spin–orbit coupling. The plasma frequency is Drude's, unscreened. All electrons are taken to have one mean free path λ, which isn't calculated. Correlations that make electrons heavier are left out.", "These are the figures of the magnetic order that is given, and can change much with that order.", "The remaining notes are on the crystal's structure and ground state.", "r²SCAN can give a metal moments that are too large, or that the real one lacks, and can choose the wrong order."], "caution": "The crystal's structure or ground state is in some doubt; see the notes after the results.", "structure": {"cell": {"a": 4.209, "c": 2.4}, "sites": [["Fe", "1a", 0, 0, 0], ["Fe", "2d", "1/3", "2/3", 0.5]], "relaxed_in": "r²SCAN", "starting_structure": "a calculated one from the Alexandria database"}, "values": {"plasma_frequency_eV": 6.75, "rms_fermi_velocity_1e5_m_per_s": 5.67, "resistivity_times_mean_free_path_1e-16_ohm_m2": 7.61, "lowest_plasma_frequency_eV": 6.35, "highest_plasma_frequency_eV": 7.48, "resistivity_times_mean_free_path_along_best_axis_1e-16_ohm_m2": 6.31, "resistivity_times_mean_free_path_along_worst_axis_1e-16_ohm_m2": 8.47, "spin_polarisation_of_current_percent": 50}, "measured": ["Measured on Fe (Im-3m): plasma energy 4.09 eV (Drude fit by eye to infrared optical constants).", "Measured on Fe (Im-3m): plasma energy 4.09 eV (by Drude fit to optical constants).", "Measured on Fe (Im-3m): plasma energy 4.1 eV."], "ground_state": {"method": "r²SCAN", "program": "dft", "energy_above_hull_meV_per_atom": 144, "magnetic_order": "ferromagnetic"}, "notes_on_the_results": {"notes": ["The plasma frequency is 6.35 eV in the ab plane and 7.48 along c, with a root mean square of 6.75.", "The resistivity times λ is 8.47 × 10⁻¹⁶ Ω m² in the ab plane and 6.31 along c, with a harmonic mean of 7.61.", "The mean plasma frequency is 5.85 eV for the majority spin and 3.37 eV for the minority spin, which add in squares. In these sums the two spins have 0.13 and 0.53 states per eV and atom, with root-mean-square velocities of 11.0 and 3.17 × 10⁵ m/s. With one relaxation time, the current's spin polarisation is 50%, in favour of the majority spin.", "The remaining notes are on the crystal's structure and ground state.", "Another structure of this formula, a measured one (COD 9006587) in space group Im-3m, lies 144 meV per atom below the crystal."]}, "run_times": {"this_property": ["r²SCAN single point with band energies, 3 runs (3 atoms, 6,912 k-points, spin-polarised): from 33 s (bands at 160 k-points) to 37 s (bands at 320 k-points) on 4 vCPUs (Intel Xeon), summing to 1.8 min.", "BoltzTraP2, band interpolation and Boltzmann transport, 2 runs (3 atoms, 7 bands): 21 s (160 irreducible k-points) and 22 s (420 irreducible k-points) on 4 vCPUs (Intel Xeon).", "Together these used 9.9 vCPU-minutes."]}}